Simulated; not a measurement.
{"formula": "Cs3Cu2I5", "space_group": "Pnma", "property": "relaxed structure and ground state", "method": {"name": "r²SCAN", "program": "VASP 6.6.1", "in_general": "The crystal is relaxed with density functional theory in VASP, a plane-wave PAW code, using r²SCAN, a meta-GGA functional, with spin. DFT starts from a learned potential's guess (PET-MAD or PET-OMat) where that lies near the starting structure, and from the starting structure too where the guess goes far. A few collinear magnetic orders are tried wherever a moment survives, and the relaxation keeps the starting symmetry unless such an order lowers it. All this is at 0 K, for perfectly ordered crystals, without zero-point energy, spin–orbit coupling, a Hubbard U or long-range dispersion forces. VASP gives the energies, forces and stresses, and our own optimiser moves the atoms and the cell, with the stress corrected for the finite cutoff.", "caveats": ["r²SCAN binds monovalent Cu in halides too weakly against divalent Cu and the metal, by 0.3 to 0.5 eV for each Cu atom in our tests against measurement. So it makes the real CuCl, CuBr and CuI unstable, and halides with less Cu too stable.", "Spin–orbit coupling, which is left out, may narrow this gap. In our tests on 207 iodides, pooled over methods from PBE and r²SCAN to hybrids and G₀W₀, it took 0.2 eV off the gap in the median, and up to 0.5."]}, "notes": ["r²SCAN binds monovalent Cu in halides too weakly against divalent Cu and the metal, by 0.3 to 0.5 eV for each Cu atom in our tests against measurement. So it makes the real CuCl, CuBr and CuI unstable, and halides with less Cu too stable."], "structure": {"cell": {"a": 10.297, "b": 11.751, "c": 14.427}, "sites": [["Cs", "4c", 0.0904, 0.25, 0.0487], ["Cs", "8d", 0.0515, 0.5121, 0.3242], ["Cu", "4c", 0.2102, 0.25, 0.4571], ["Cu", "4c", 0.2417, 0.25, 0.6263], ["I", "4c", 0.162, 0.25, 0.7908], ["I", "4c", 0.2925, 0.25, 0.289], ["I", "4c", 0.4633, 0.25, 0.0131], ["I", "8d", 0.1941, 0.5617, 0.0505]], "relaxed_in": "r²SCAN", "starting_structure": "a measured one from the Crystallography Open Database", "before_relaxation": {"space_group": "Pnma", "cell": {"a": 10.174, "b": 11.653, "c": 14.362}, "sites": [["Cs", "4c", 0.0948, 0.25, 0.0506], ["Cs", "8d", 0.0524, 0.5103, 0.3217], ["Cu", "4c", 0.2125, 0.25, 0.4527], ["Cu", "4c", 0.2409, 0.25, 0.6299], ["I", "4c", 0.1574, 0.25, 0.7931], ["I", "4c", 0.3012, 0.25, 0.2837], ["I", "4c", 0.4682, 0.25, 0.0108], ["I", "8d", 0.1918, 0.5609, 0.0516]]}}, "values": {"volume_Å3_per_atom": 43.64, "density_g_per_cm3": 4.42, "formation_energy_eV_per_atom": -1.175, "cohesive_energy_eV_per_atom": 2.78, "band_gap_eV": 2.88, "least_direct_gap_eV": 2.88, "magnetic_order": "none"}, "measured": ["Measured at an unlisted temperature: a = 10.174 Å, b = 11.653 Å and c = 14.362 Å (Jiang et al., RSC Advances, 2023; COD 7246300). The relaxed volume is 2.5% larger. In the measured cell, the relaxed fractional coordinates put every atom within 0.12 Å of its measured place. One Cu atom's nearest Cu in the measured crystal lies at 2.56 Å, and in the relaxed one those two lie 2.46 Å apart. Either the calculation or the measurement may be at fault, since published coordinates are often much less sure than the cell."], "notes_on_the_results": {"notes": ["Relaxed Cs₃Cu₂I₅: space group Pnma, 40 atoms in the primitive cell, 43.64 Å³ per atom, 4.42 g/cm³", "Neighbours: Cs1 has 8 I at 3.79 to 4.04 Å and 1 Cu at 3.91 Å [CsI₈ triangular dodecahedron]. Cs2 has 9 I at 3.91 to 4.39 Å and 2 Cu at 3.98 and 4.18 Å. Cu1 has 1 Cu at 2.46 Å and 4 I (1 at 2.57, 1 at 2.58 and 2 at 2.77 Å) [CuI₄ tetrahedron, angles 106 to 119°]. Cu2 has 1 Cu at 2.46 Å and 4 I (1 at 2.51, 2 at 2.56 and 1 at 3.50 Å) [CuI₄, with angles of 88, 106, 119 and 120°]. I1 has 1 Cu at 2.51 Å and 5 Cs (1 at 3.79, 2 at 3.93 and 2 at 4.09 Å). I2 has 1 Cu at 2.57 Å and 6 Cs at 3.86 to 4.39 Å. I3 has 2 Cu at 2.58 and 3.50 Å (45° apart) and 5 Cs (1 at 3.87, 2 at 3.91 and 2 at 3.98 Å). I4 has 2 Cu at 2.56 and 2.77 Å (55° apart) and 5 Cs at 3.82 to 4.27 Å.", "Formation energy: −1.175 eV per atom, from bcc Cs (space group Im-3m), fcc Cu (space group Fm-3m) and solid I₂ (space group Cmce).", "Magnetism: no moments survive from a start with parallel spins.", "Band gap (r²SCAN): 2.88 eV, direct, at Γ. Spin–orbit coupling, which is left out, may narrow this gap. In our tests on 207 iodides, pooled over methods from PBE and r²SCAN to hybrids and G₀W₀, it took 0.2 eV off the gap in the median, and up to 0.5."]}, "run_times": {"this_calculation": ["The learned potential PET-MAD, first guess at the structure, which DFT may not use (40 atoms): 18 s on 4 vCPUs (AMD EPYC).", "VASP, r²SCAN single point (40 atoms, 4 k-points, spin-polarised, light settings): 21 min on 16 vCPUs (Intel Xeon).", "The learned potential PET-OMat, finite-difference Hessian to precondition DFT's relaxation, 2 runs (40 atoms): 13 to 16 s each on 4 vCPUs (AMD EPYC).", "VASP, r²SCAN relaxation (40 atoms, 4 k-points, 6 steps): 43 min on 16 vCPUs (AMD EPYC).", "VASP, r²SCAN relaxation (40 atoms, 18 k-points, 3 steps): 3.0 h on 32 vCPUs (AMD EPYC).", "VASP, r²SCAN single point with band energies (40 atoms, 8 k-points, bands at 47 k-points): 1.8 h on 16 vCPUs (AMD EPYC).", "Together these used 141 vCPU-hours."]}}